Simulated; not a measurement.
{"material": "amorphous Ga₀.₈Y₀.₂O₁.₅ on 4H-SiC", "family": "amorphous insulators on GaN and silicon carbide", "design": {"channel": "4H-SiC", "host": "Ga", "guest": "Y", "share": 0.2, "nitrogen": 0}, "what": "one cell of amorphous Ga₀.₈Y₀.₂O₁.₅", "formula": "Ga37Y9O69", "method": "Quenched from the melt with the learned potential PET-MAD, which also gave the vibrations, and relaxed with its cell in r²SCAN (our DFT code). The gap with vibrations is from one snapshot, so its difference from the gap at rest is noisy. A gap is at Γ. It passes over one filled level for every 20 anions, and up to as many empty ones that are spread over fewer than ten atoms. The optical permittivity is from r²SCAN in VASP.", "check_against_measurements": {"summary": "Barriers for holes were compared with 18 photoemission values from three groups, mostly of simple oxides on GaN. A change of insulator within one group's values was 0.63 eV off, against 1.03 eV for predicting no change, but among the metal oxides alone it was hardly better than predicting no change. Barriers for electrons failed the same check (1.6 eV off, no better than no change), and oxynitrides, the interface's own dipole and the other properties are unchecked.", "properties": {"barrier for holes": {"bar": "missed, with an error in a change of 0.63 eV, where 0.5 was allowed and predicting no change gives 1.03", "least_change_taken_as_resolved": "0.65 eV"}}, "failed": {"barrier for electrons": "an error in a change of 1.63 eV, against a bar of 0.50 and 1.60 for predicting no change"}}, "known_limit": "Against 12 measured cases on GaN and SiC, ten of this method's conduction edges were within about 0.8 eV, as often high as low. MgO's was about 3 eV too low, and that of an oxide of Al and Ti 1.5 eV too high. So a change in the barrier for electrons between insulators was no better than predicting none.", "caveats": ["By our own rule, a cell is partly crystallised if its cations' strongest Bragg peak is over half a perfect crystal's. Glassy ones have 0.15 to 0.4 of it, and some lie between.", "The hybrid's gaps of these glasses can miss those of real films by about 2 eV either way. Silica's is 9.9 eV against a measured 8.9 (Afanas'ev and Stesmans, 2000), and MgO's barriers on GaN are 2.3 eV for holes and 0.1 for electrons, against a measured 1.2 and 2.8 (Supardan and colleagues, 2019)."], "quench_ps": 15.3, "partly_crystallised": false, "density_g_cm3": 5.029, "optical_permittivity_zz": 3.426, "gap_ev": {"r2scan": 2.949, "hse06": 4.084, "dielectric_dependent_pbe0": 5.237, "dielectric_dependent_pbe0_with_vibrations": 4.789}, "cations": {"Ga": {"anions_around": 4.378, "median_bond_angstrom": 1.879}, "Y": {"anions_around": 6.444, "median_bond_angstrom": 2.297}}, "largest_force_left_ev_angstrom": 0.025, "structure_from_learned_potential": {"lattice_angstrom": [[11.459, 0.0, 0.0], [0.0, 11.459, 0.0], [0.0, 0.0, 11.459]], "sites_fractional": [["O", 0.3348, 0.5238, 0.2227], ["O", 0.9199, 0.8249, 0.2044], ["O", 0.6639, 0.8791, 0.1201], ["O", 0.2456, 0.0845, 0.0291], ["Ga", 0.9988, 0.8943, 0.9205], ["O", 0.0875, 0.4626, 0.5332], ["O", 0.1909, 0.186, 0.4477], ["Ga", 0.3087, 0.1567, 0.3412], ["Ga", 0.6686, 0.6208, 0.9494], ["Ga", 0.8713, 0.0676, 0.6812], ["O", 0.261, 0.0089, 0.2783], ["Ga", 0.8808, 0.5124, 0.0775], ["Ga", 0.1007, 0.7039, 0.4673], ["O", 0.1252, 0.4161, 0.3031], ["Ga", 0.7228, 0.2791, 0.6912], ["O", 0.0151, 0.4464, 0.7442], ["Ga", 0.7487, 0.4403, 0.4361], ["Ga", 0.8067, 0.8066, 0.0981], ["Ga", 0.0481, 0.7395, 0.1686], ["Ga", 0.2052, 0.7053, 0.9333], ["O", 0.8099, 0.3583, 0.5785], ["O", 0.9359, 0.423, 0.9586], ["O", 0.726, 0.6787, 0.8082], ["O", 0.8828, 0.8496, 0.494], ["Ga", 0.3278, 0.9919, 0.1308], ["Ga", 0.2571, 0.2131, 0.8046], ["O", 0.4844, 0.4389, 0.6668], ["O", 0.5716, 0.9707, 0.5456], ["O", 0.4917, 0.5818, 0.4664], ["O", 0.3698, 0.8714, 0.6726], ["O", 0.6472, 0.235, 0.0111], ["Ga", 0.2604, 0.4917, 0.3572], ["O", 0.6778, 0.511, 0.3009], ["Y", 0.834, 0.2465, 0.9687], ["Y", 0.885, 0.2278, 0.2522], ["O", 0.4993, 0.6783, 0.704], ["Ga", 0.3396, 0.4789, 0.0411], ["Ga", 0.053, 0.1156, 0.4949], ["O", 0.1897, 0.4156, 0.0356], ["O", 0.1943, 0.7614, 0.2448], ["O", 0.2629, 0.3335, 0.6939], ["O", 0.031, 0.699, 0.6165], ["O", 0.133, 0.5835, 0.8593], ["O", 0.9695, 0.6534, 0.386], ["Ga", 0.7348, 0.842, 0.8203], ["Y", 0.6186, 0.1589, 0.4597], ["O", 0.3239, 0.3844, 0.459], ["O", 0.088, 0.8614, 0.7823], ["O", 0.686, 0.2244, 0.278], ["O", 0.2876, 0.2446, 0.2055], ["Y", 0.3723, 0.7152, 0.5585], ["Ga", 0.1883, 0.3242, 0.5467], ["Ga", 0.4667, 0.785, 0.8176], ["Y", 0.6553, 0.0793, 0.1494], ["O", 0.8417, 0.8547, 0.9467], ["Y", 0.626, 0.3802, 0.1636], ["O", 0.69, 0.9932, 0.3427], ["O", 0.1761, 0.8461, 0.4853], ["O", 0.997, 0.0502, 0.9329], ["O", 0.2626, 0.5924, 0.6658], ["Ga", 0.472, 0.4226, 0.5078], ["Ga", 0.1589, 0.3337, 0.1687], ["O", 0.3887, 0.4737, 0.8839], ["Ga", 0.9922, 0.5066, 0.3208], ["O", 0.8897, 0.3961, 0.3667], ["O", 0.5422, 0.7249, 0.9561], ["O", 0.123, 0.2563, 0.8839], ["O", 0.792, 0.096, 0.5447], ["O", 0.831, 0.1198, 0.1087], ["O", 0.044, 0.2418, 0.596], ["O", 0.5902, 0.1925, 0.6689], ["O", 0.6698, 0.7558, 0.3859], ["O", 0.503, 0.6767, 0.2052], ["Ga", 0.3432, 0.4743, 0.7347], ["Ga", 0.2409, 0.9163, 0.761], ["Ga", 0.9641, 0.3791, 0.6081], ["Ga", 0.3758, 0.2095, 0.0591], ["O", 0.0, 0.5776, 0.1692], ["O", 0.8478, 0.9095, 0.7255], ["Ga", 0.9844, 0.8545, 0.6436], ["Ga", 0.5781, 0.6286, 0.3381], ["O", 0.086, 0.7878, 0.014], ["Ga", 0.0989, 0.1438, 0.0038], ["O", 0.9549, 0.0826, 0.3716], ["Ga", 0.1034, 0.5715, 0.6921], ["O", 0.7858, 0.6461, 0.0613], ["O", 0.4438, 0.1433, 0.4131], ["O", 0.0148, 0.0135, 0.6147], ["Ga", 0.5761, 0.8902, 0.412], ["Y", 0.646, 0.5604, 0.6749], ["O", 0.4451, 0.3575, 0.0777], ["Ga", 0.2657, 0.8703, 0.356], ["O", 0.5853, 0.9073, 0.8111], ["O", 0.692, 0.406, 0.7839], ["Y", 0.4873, 0.0332, 0.6949], ["O", 0.392, 0.2162, 0.8938], ["O", 0.0416, 0.2326, 0.1276], ["O", 0.7658, 0.5839, 0.5225], ["O", 0.3821, 0.8449, 0.1263], ["Ga", 0.532, 0.7951, 0.0988], ["O", 0.4219, 0.8282, 0.3931], ["O", 0.46, 0.0855, 0.1222], ["O", 0.31, 0.8161, 0.8756], ["Ga", 0.8207, 0.7114, 0.4433], ["Ga", 0.8324, 0.9899, 0.4282], ["Ga", 0.0829, 0.424, 0.8999], ["O", 0.6226, 0.4826, 0.9999], ["O", 0.8166, 0.3766, 0.1357], ["O", 0.8277, 0.1857, 0.777], ["Y", 0.5396, 0.3467, 0.8866], ["O", 0.2811, 0.0696, 0.7388], ["O", 0.3037, 0.6374, 0.0377], ["O", 0.2377, 0.6294, 0.4316], ["O", 0.6109, 0.3575, 0.4723], ["Ga", 0.3334, 0.686, 0.1877]]}, "structure_after_r2scan": {"lattice_angstrom": [[11.089, -0.075, -0.319], [-0.075, 11.09, 0.014], [-0.319, 0.014, 12.05]], "sites_fractional": [["O", 0.2766, 0.5122, 0.2603], ["O", 0.9389, 0.8517, 0.1846], ["O", 0.6601, 0.8787, 0.1229], ["O", 0.2612, 0.1055, 0.0402], ["Ga", 0.0032, 0.9115, 0.9298], ["O", 0.1023, 0.4578, 0.5335], ["O", 0.2244, 0.1491, 0.4757], ["Ga", 0.3278, 0.1416, 0.3569], ["Ga", 0.6856, 0.6272, 0.9539], ["Ga", 0.8842, 0.0723, 0.6727], ["O", 0.2672, 0.0115, 0.2699], ["Ga", 0.8818, 0.5105, 0.0624], ["Ga", 0.0556, 0.7421, 0.4574], ["O", 0.0873, 0.4006, 0.3154], ["Ga", 0.7139, 0.2692, 0.6996], ["O", 0.9839, 0.4476, 0.7053], ["Ga", 0.7303, 0.4483, 0.4444], ["Ga", 0.812, 0.8333, 0.0888], ["Ga", 0.0471, 0.741, 0.15], ["Ga", 0.1952, 0.6955, 0.9235], ["O", 0.777, 0.3421, 0.5755], ["O", 0.9301, 0.4037, 0.9559], ["O", 0.7308, 0.6851, 0.8177], ["O", 0.8834, 0.8371, 0.4886], ["Ga", 0.3422, 0.003, 0.1362], ["Ga", 0.2724, 0.2204, 0.8199], ["O", 0.4972, 0.4402, 0.6388], ["O", 0.5431, 0.879, 0.5632], ["O", 0.468, 0.5905, 0.4481], ["O", 0.311, 0.8829, 0.6399], ["O", 0.6756, 0.2239, 0.0269], ["Ga", 0.2018, 0.5032, 0.4027], ["O", 0.686, 0.5397, 0.3105], ["Y", 0.8588, 0.2024, 0.9748], ["Y", 0.9254, 0.2289, 0.2643], ["O", 0.496, 0.6709, 0.7122], ["Ga", 0.3532, 0.471, 0.0032], ["Ga", 0.0829, 0.0593, 0.4886], ["O", 0.2462, 0.3595, 0.0551], ["O", 0.1954, 0.7615, 0.2254], ["O", 0.2751, 0.3276, 0.6991], ["O", 0.0338, 0.7043, 0.6102], ["O", 0.1286, 0.5675, 0.8394], ["O", 0.9382, 0.6512, 0.3704], ["Ga", 0.7292, 0.8548, 0.8178], ["Y", 0.6405, 0.1781, 0.4576], ["O", 0.3034, 0.3808, 0.4644], ["O", 0.0766, 0.8648, 0.7983], ["O", 0.7154, 0.2327, 0.2852], ["O", 0.3171, 0.2557, 0.2459], ["Y", 0.3801, 0.7291, 0.5568], ["Ga", 0.1947, 0.2988, 0.5582], ["Ga", 0.4702, 0.7665, 0.83], ["Y", 0.6692, 0.0804, 0.1687], ["O", 0.8331, 0.8955, 0.9435], ["Y", 0.6521, 0.3913, 0.1889], ["O", 0.6796, 0.0022, 0.3565], ["O", 0.1281, 0.8944, 0.4368], ["O", 0.013, 0.0716, 0.9543], ["O", 0.2715, 0.5903, 0.6584], ["Ga", 0.458, 0.4319, 0.4901], ["Ga", 0.194, 0.3647, 0.2018], ["O", 0.4218, 0.4869, 0.8691], ["Ga", 0.953, 0.5041, 0.2929], ["O", 0.8842, 0.4027, 0.4082], ["O", 0.5435, 0.71, 0.9651], ["O", 0.1245, 0.2714, 0.875], ["O", 0.7931, 0.0842, 0.5441], ["O", 0.8547, 0.1114, 0.1335], ["O", 0.0389, 0.2284, 0.5688], ["O", 0.5875, 0.1756, 0.6448], ["O", 0.6509, 0.7712, 0.3719], ["O", 0.4811, 0.6597, 0.1944], ["Ga", 0.3678, 0.4762, 0.7226], ["Ga", 0.2316, 0.9164, 0.763], ["Ga", 0.9498, 0.3687, 0.5605], ["Ga", 0.3782, 0.2375, 0.0848], ["O", 0.0125, 0.5782, 0.1558], ["O", 0.8371, 0.9091, 0.7177], ["Ga", 0.9751, 0.844, 0.663], ["Ga", 0.5554, 0.6406, 0.3336], ["O", 0.0835, 0.7827, 0.0023], ["Ga", 0.1234, 0.1867, 0.0156], ["O", 0.9587, 0.0743, 0.3795], ["Ga", 0.1081, 0.5617, 0.6662], ["O", 0.8145, 0.6704, 0.0485], ["O", 0.4667, 0.0822, 0.4308], ["O", 0.0253, 0.9998, 0.6226], ["Ga", 0.5482, 0.9091, 0.4152], ["Y", 0.6565, 0.5602, 0.6859], ["O", 0.4781, 0.3876, 0.0866], ["Ga", 0.2483, 0.8652, 0.3397], ["O", 0.57, 0.9052, 0.8072], ["O", 0.6876, 0.3967, 0.7894], ["Y", 0.4707, 0.0163, 0.6621], ["O", 0.4005, 0.243, 0.9195], ["O", 0.0624, 0.2561, 0.1372], ["O", 0.7469, 0.5901, 0.5309], ["O", 0.3771, 0.8541, 0.0967], ["Ga", 0.5223, 0.7877, 0.0991], ["O", 0.4044, 0.8215, 0.3769], ["O", 0.4742, 0.11, 0.1448], ["O", 0.308, 0.796, 0.8572], ["Ga", 0.793, 0.7061, 0.4302], ["Ga", 0.8324, 0.9834, 0.4293], ["Ga", 0.0423, 0.4189, 0.8509], ["O", 0.6932, 0.4782, 0.0157], ["O", 0.8535, 0.4133, 0.1859], ["O", 0.8315, 0.1752, 0.7771], ["Y", 0.5702, 0.3417, 0.9194], ["O", 0.2955, 0.0693, 0.767], ["O", 0.2849, 0.6157, 0.0367], ["O", 0.2026, 0.6658, 0.4398], ["O", 0.5811, 0.3635, 0.421], ["Ga", 0.3105, 0.6526, 0.1874]]}, "run_times": ["r²SCAN and HSE06 on the channel's crystal in our DFT code (8 atoms): 8 s on 16 vCPUs (Intel Xeon).", "melt, quench and vibrations of the glass with PET-MAD, 6 runs (115 atoms): 2,628 to 3,649 s each on 4 vCPUs (AMD EPYC).", "r²SCAN relaxation of the glass in our DFT code, 6 runs (115 atoms): 201 to 495 s each on 16 vCPUs (AMD EPYC).", "levels of the glass in our DFT code, once with HSE06 and twice with dielectric-dependent PBE0, 6 runs (115 atoms): 337 to 720 s each on 16 vCPUs (AMD EPYC, Intel Xeon).", "melt and quench of the insulator on the channel with PET-MAD, 10 runs (290 atoms): 922 to 2,037 s each on 16 vCPUs (AMD EPYC, Intel Xeon).", "r²SCAN relaxation of the stack in our DFT code, 10 runs (386 atoms): 173 to 498 s each on 16 vCPUs (AMD EPYC, Intel Xeon)."]}